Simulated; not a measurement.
{"formula": "ScIn3S6", "space_group": "R3", "property": "Seebeck coefficient against doping and temperature", "of": {"carriers": "electrons"}, "method": {"name": "Boltzmann equation at a constant relaxation time, on HSE06's bands with spin–orbit coupling, as our own script fitted them to its levels and r²SCAN's", "program": "The DFT code and BoltzTraP2 26.3.1", "known_error": "In our only tests with gaps over 1 eV in r²SCAN, on three oxides and TiCoSb, whose gaps reach 2.2 eV, it fell short of all 14 measured coefficients, typically by a third."}, "notes": ["BoltzTraP2 interpolated the bands from 166 k-points that symmetry leaves distinct, and misses further points near the edges by about 3 meV.", "Each mass is that of one parabolic band with as many electrons and the same conductivity or Seebeck coefficient.", "The values without an axis are for grains of all orientations side by side.", "While one sign of carrier conducts, the coefficient depends on how the relaxation time changes with energy, and not on its length. The second set of values has scattering in proportion to the density of states, which in doped crystals missed measurements by more, nearly always falling short, and sometimes had the wrong sign.", "Doping only moves the Fermi level in the static crystal's bands, which is crude at 10²¹ per cm³. Phonon drag and polarons are left out, and whether the crystal can be so doped or so heated isn't calculated.", "The remaining notes are on the crystal's structure and ground state.", "The gap in r²SCAN is typically 20 to 30% too narrow, by our tests."], "structure": {"cell": {"a": 6.57, "c": 17.694}, "sites": [["Sc", "3a", 0, 0, 0], ["In", "3a", 0, 0, 0.2049], ["In", "3a", 0, 0, 0.4971], ["In", "3a", 0, 0, 0.7025], ["S", "9b", 0.0022, 0.701, 0.0978], ["S", "9b", 0.0077, 0.3085, 0.5984]], "relaxed_in": "r²SCAN", "starting_structure": "a calculated one from the Alexandria database"}, "values": {"net_doping_per_cm3": [1e+18, 1e+19, 1e+20, 1e+21], "seebeck_coefficient_microvolt_per_K": {"300 K": [-300, -132, -67, -38], "600 K": [-428, -246, -125, -64], "900 K": [-526, -335, -180, -87]}, "seebeck_coefficient_with_scattering_by_density_of_states_microvolt_per_K": {"300 K": [-241, -73, 1, 51], "600 K": [-331, -142, -14, 34], "900 K": [-404, -211, -52, 24]}, "seebeck_coefficient_by_axis_microvolt_per_K": {"a": {"300 K": [-302, -134, -72, -39], "600 K": [-435, -253, -133, -66], "900 K": [-537, -346, -190, -90]}, "c": {"300 K": [-296, -125, -49, -32], "600 K": [-406, -221, -89, -43], "900 K": [-487, -295, -135, -61]}}, "conductivity_over_relaxation_time_1e18_per_ohm_m_s": {"300 K": [0.12, 1.2, 7.6, 35], "600 K": [0.1, 0.94, 6.9, 33], "900 K": [0.074, 0.71, 5.7, 29]}, "conductivity_over_relaxation_time_by_axis_1e18_per_ohm_m_s": {"a": {"300 K": [0.14, 1.3, 9.1, 48], "600 K": [0.11, 1.1, 8.4, 45], "900 K": [0.087, 0.85, 7.1, 39]}, "c": {"300 K": [0.099, 0.9, 4.7, 9.1], "600 K": [0.073, 0.67, 3.9, 9.3], "900 K": [0.047, 0.44, 3.0, 8.9]}}, "fermi_level_above_the_conduction_band_bottom_eV": {"300 K": [-0.02, 0.06, 0.22, 0.5], "600 K": [-0.11, 0.02, 0.19, 0.46], "900 K": [-0.25, -0.07, 0.14, 0.42]}, "conductivity_mass_in_electron_masses": {"300 K": [0.23, 0.24, 0.37, 0.81], "600 K": [0.28, 0.3, 0.41, 0.86], "900 K": [0.38, 0.4, 0.49, 0.97]}, "seebeck_mass_in_electron_masses": {"300 K": [0.22, 0.24, 0.49, 1.3], "600 K": [0.3, 0.33, 0.51, 1.1], "900 K": [0.43, 0.45, 0.58, 1.0]}, "highest_power_factor_over_relaxation_time_1e10_W_per_m_K2_s": {"300 K": 5.1, "600 K": 13, "900 K": 22}, "doping_at_that_power_factor_per_cm3": {"300 K": 1e+21, "600 K": 1e+21, "900 K": 6e+20}, "seebeck_coefficient_at_that_power_factor_microvolt_per_K": {"300 K": -38, "600 K": -64, "900 K": -102}, "with_a_coefficient_of_at_least_100_microvolt_per_K": {"highest_power_factor_over_relaxation_time_1e10_W_per_m_K2_s": {"300 K": 2.2, "600 K": 11}, "doping_at_that_power_factor_per_cm3": {"300 K": 2e+19, "600 K": 2e+20}, "seebeck_coefficient_at_that_power_factor_microvolt_per_K": {"300 K": -101, "600 K": -101}}, "gap_of_these_bands_eV": 2.3}, "ground_state": {"method": "r²SCAN", "program": "dft", "energy_above_hull_meV_per_atom": 38, "magnetic_order": "none"}, "notes_on_the_results": {"notes": ["The bands are r²SCAN's, corrected by a fit to HSE06's own levels at 52 k-points. Near the edges the fit misses a point that is left out of it by about 3 meV, on average.", "The bands have a gap of 2.30 eV, against a gap of 1.88 eV in r²SCAN with spin–orbit coupling.", "Within 0.3 eV of their bottom, the conduction bands have minima at Γ (one valley) and at the zone-boundary point k = (0, 0, 1.5) (one valley, 0.15 eV higher). Here k is in the reciprocal axes of the conventional cell. Valleys with a barrier of under 15 meV between them count as one.", "The highest power factor is sought among the dopings of 10¹⁷ to 10²¹ per cm³ that give the coefficient the carriers' own sign, and leave the Fermi level within 0.5 eV of the gap. At 300 and 600 K it is still rising at one of those limits. At 300 and 600 K its coefficient is under 100 μV/K in size, so the carriers' own conduction of heat would leave a poor thermoelectric."]}, "run_times": {"this_property": ["r²SCAN+SOC single point with band energies, 5 runs (10 atoms, 50 k-points): from 7 s (bands at 4 k-points) to 44 s (bands at 149 k-points) on 16 vCPUs (AMD EPYC), summing to 88 s.", "Gaussian-process model of a hybrid's correction to the bands, 3 runs: 2 s each on 4 vCPUs (AMD EPYC), summing to 6 s.", "HSE06+SOC single point with band energies, 2 runs (10 atoms, 16 k-points, light settings): 3.4 min (bands at 20 k-points) and 4.7 min (bands at 28 k-points) on 16 vCPUs (AMD EPYC).", "BoltzTraP2, band interpolation and Boltzmann transport (10 atoms, 20 bands, 166 irreducible k-points): 9 s on 4 vCPUs (AMD EPYC).", "BoltzTraP2, band interpolation and search for valleys (10 atoms, 20 bands, 166 irreducible k-points): 4 s on 4 vCPUs (AMD EPYC).", "Together these used 2.5 vCPU-hours."]}}